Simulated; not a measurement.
{"material": "amorphous SiO₂/largely crystalline HfO₂ with an oxide layer of Po, at 3.6×10¹⁴ cations/cm²", "family": "thinner and thicker dipole layers between amorphous silica and largely crystalline hafnia", "design": {"dopant": "Po", "codopant": null, "share": 50, "cations": 4}, "added_cations_1e14_per_cm2": {"Po": 3.63}, "method": "Learned potentials made this structure. NEP89 quenched the two films, and PET-MAD relaxed them, and then, with every mass set to 25 u, melted the middle of the stack at 5000 K, held it at 3200 K for 4.5 ps, cooled it to 1400 K in 9 ps and then to 100 K, and relaxed it. r²SCAN at 500 eV (PAW, Γ point, dipole correction) then relaxed it for up to 12 steps, towards 0.12 eV/Å. Atoms tagged 0 stayed where the potentials put them, and those tagged 2 moved as one body. The undoped stacks' and crystalline oxides' values were calculated beforehand in the DFT code, with the same PAW files. A threshold shift is the vacuum step of a blank, which is the same stack with a layer of HfO₂, less this stack's. The blank's layer has as many cations as this one. What HSE06 adds to the blank is taken from a blank with eight. No cell was tested for whether bonds still join the silica to the hafnia.", "check_against_measurements": "At this dose the method failed its check. With La, Al and Y, mean shifts from the blank were 0.165 V off, where predicting no shift gives 0.166, though the three came out in the measured order. From the stack with no layer, which wasn't the check's zero, they were 0.05 V off. The measured values were interpolated or scaled from other doses, and the other elements and quantities are unchecked at this one. No measured shift was compared for Po.", "limits": "There is no silicon channel, gate metal or fixed charge, and the layer was put at the interface by hand. The potentials have no explicit long-range electrostatics. PET-MAD's energies favour large dipoles more than r²SCAN's do, so it probably exaggerates differences between layers. The slab's free faces can set its gap. The melt's height is fixed by an assumed volume for each oxide, which the added thickness mostly repeats.", "note": "This is one small glass. Its step scatters from glass to glass by 0.6 to 1.2 V, depending on the layer, so only the mean of many is a prediction. A state's shares are as the DFT code divides it among the atoms, and another division would give other shares.", "zero_of_the_shifts": "The blank only adds HfO₂ to HfO₂, which should shift nothing, yet its vacuum step lies 0.21 ± 0.05 V from that of the stack with no layer, for an unknown cause. So the zero of these shifts is unsure by about that much, and those from the blank were mostly more negative than the measured ones.", "threshold_shift_of_all_cells_V": {"mean": -0.795, "standard_error": 0.072, "cells": 125, "mean_from_the_stack_with_no_layer": -0.567}, "r2SCAN": {"vacuum_step_hafnia_less_silica_eV": -0.243, "slab_gap_eV": 2.694, "highest_filled_state_shares": {"Si": 0.0, "O": 0.94, "Hf": 0.06, "Po": 0.0}, "lowest_empty_state_shares": {"Si": 0.04, "O": 0.46, "Hf": 0.01, "Po": 0.49}, "threshold_shift_V": -0.989, "largest_force_left_eV_per_angstrom": 0.076, "dopants": {"Po": {"effective_coordination_number": 3.44, "oxygen_bond_angstrom": 2.04, "share_of_its_oxygens_on_Si": 0.62, "share_of_its_oxygens_on_Hf": 0.31}}, "Si_O_Si_bridges": 41, "oxygens_on_one_Si": 14, "O_O_bonds": 0}, "structure_from_the_learned_potentials": {"cell_angstrom": [10.5, 10.5, 28.0], "elements": "Si Si O O Si O Si O Si Si O O O O O O Si O O Si O O Si O O O O O Si O O O O Si O O Si Si O O Si O Si Si O O Si Si O O O O O O Si O O O O O O O Si O O Si O Si Si O O Si O O O Hf Hf O Hf Hf O Hf Hf O O O O O O Hf O O O O O O O O O Hf Hf O O O Hf Hf O O O Hf O O O O Hf O Hf O O Hf Hf O Hf Hf Hf Hf O O O O O Hf O Hf O O O O O Hf O O O Hf Po O O O Po O O Po Po O O O", "tags": "101011110001111000100001101100000001100111100011101010011100011000010001112212221112122122111221222121121112122221211122121121211122221121211122111111111111", "positions_angstrom": [[9.963, 4.993, 10.917], [3.743, 7.962, 6.174], [1.053, 5.643, 14.786], [6.683, 7.696, 8.068], [10.257, 5.924, 13.768], [1.331, 7.897, 9.486], [7.078, 10.145, 11.854], [2.707, 5.625, 9.213], [7.82, 4.75, 7.226], [2.595, 2.684, 7.503], [5.491, 1.182, 6.34], [3.671, 2.772, 12.764], [2.3, 7.25, 13.27], [0.279, 9.886, 12.712], [6.008, 10.14, 10.621], [7.615, 5.301, 8.745], [2.109, 6.927, 8.483], [10.08, 1.79, 8.339], [6.218, 6.775, 10.488], [6.416, 6.373, 8.953], [4.412, 10.348, 8.302], [3.906, 3.559, 7.822], [4.159, 0.345, 6.766], [7.328, 8.551, 12.162], [0.728, 9.538, 15.585], [9.396, 4.462, 7.063], [6.585, 0.327, 13.268], [4.28, 1.486, 10.554], [6.806, 7.455, 6.457], [1.114, 6.364, 7.351], [6.284, 1.548, 8.836], [2.072, 2.208, 8.939], [2.573, 7.153, 5.321], [4.028, 4.717, 8.943], [5.128, 5.672, 8.29], [0.171, 3.723, 10.154], [10.197, 7.84, 9.51], [6.64, 1.864, 7.271], [7.368, 5.939, 6.201], [0.242, 5.482, 12.26], [7.523, 0.657, 14.598], [5.836, 7.41, 17.184], [10.028, 10.373, 11.354], [9.496, 8.738, 6.529], [3.752, 9.564, 5.873], [1.523, 3.654, 6.83], [4.571, 2.854, 11.436], [0.551, 2.236, 9.56], [4.32, 4.102, 10.404], [0.493, 5.216, 5.134], [6.612, 6.107, 12.996], [6.892, 3.44, 6.994], [3.59, 5.07, 14.176], [9.544, 8.254, 8.09], [1.056, 6.641, 5.759], [9.818, 6.332, 9.986], [9.813, 9.024, 10.496], [0.397, 1.075, 10.69], [3.296, 7.754, 7.738], [2.926, 1.389, 6.612], [8.011, 1.134, 6.873], [9.076, 0.849, 14.142], [2.565, 6.261, 14.545], [10.473, 7.84, 5.576], [5.292, 7.533, 5.841], [9.605, 1.288, 6.845], [10.063, 10.273, 6.464], [5.205, 0.599, 9.561], [0.107, 3.94, 6.126], [7.954, 8.522, 5.986], [10.096, 2.412, 5.737], [6.256, 7.333, 11.995], [6.03, 0.472, 17.362], [5.851, 9.147, 19.175], [1.937, 4.03, 21.05], [8.656, 0.529, 22.431], [6.954, 2.396, 17.475], [4.655, 7.535, 20.856], [3.41, 0.531, 22.441], [6.07, 2.28, 21.331], [4.805, 7.934, 12.392], [4.301, 0.476, 18.524], [9.783, 9.368, 14.406], [9.907, 4.033, 20.845], [8.506, 2.101, 18.754], [9.906, 0.532, 20.849], [4.706, 2.284, 22.807], [2.912, 7.007, 15.944], [4.655, 0.535, 20.853], [0.823, 5.781, 21.331], [3.334, 8.921, 18.357], [8.641, 9.544, 18.467], [1.621, 2.577, 14.695], [9.904, 7.532, 20.846], [1.936, 7.533, 21.051], [8.621, 5.764, 19.043], [9.954, 2.284, 22.805], [7.514, 9.282, 22.855], [7.513, 5.777, 22.86], [2.415, 9.094, 16.482], [6.07, 9.281, 21.333], [3.201, 0.369, 16.855], [8.364, 7.416, 17.174], [2.263, 2.281, 22.866], [9.846, 7.652, 18.653], [10.012, 0.637, 18.745], [0.614, 5.672, 19.146], [2.264, 9.282, 22.866], [0.526, 9.367, 19.224], [3.408, 7.531, 22.443], [7.185, 0.531, 21.04], [4.656, 4.038, 20.856], [1.935, 0.531, 21.053], [0.506, 2.345, 19.283], [0.823, 2.281, 21.335], [5.887, 5.751, 19.224], [7.201, 5.75, 17.656], [3.313, 5.82, 18.695], [9.955, 9.277, 22.806], [8.659, 7.528, 22.432], [9.683, 3.945, 18.776], [7.512, 2.279, 22.854], [7.046, 9.112, 17.374], [4.597, 7.451, 18.794], [0.822, 9.28, 21.334], [1.751, 5.691, 17.418], [7.186, 4.031, 21.041], [8.282, 4.033, 17.158], [0.394, 4.13, 17.085], [6.157, 2.981, 11.796], [7.182, 7.529, 21.047], [3.408, 4.031, 22.442], [9.954, 5.778, 22.802], [8.658, 4.028, 22.43], [10.292, 1.25, 16.825], [7.071, 1.962, 15.41], [4.705, 5.782, 22.817], [7.746, 9.725, 15.441], [2.262, 5.782, 22.862], [4.325, 3.905, 18.659], [0.857, 7.522, 17.343], [5.825, 2.388, 19.178], [4.707, 9.284, 22.812], [6.068, 5.779, 21.338], [10.271, 2.801, 15.568], [9.752, 7.438, 13.914], [3.078, 4.175, 16.77], [3.511, 9.406, 14.68], [3.137, 9.017, 12.813], [8.469, 4.477, 11.363], [8.478, 0.37, 11.498], [7.36, 4.198, 13.022], [3.555, 3.146, 14.947], [3.375, 2.213, 18.776], [9.127, 4.855, 14.228], [5.77, 4.065, 17.197]]}, "structure_after_r2SCAN": {"cell_angstrom": [10.5, 10.5, 28.0], "elements": "Si Si O O Si O Si O Si Si O O O O O O Si O O Si O O Si O O O O O Si O O O O Si O O Si Si O O Si O Si Si O O Si Si O O O O O O Si O O O O O O O Si O O Si O Si Si O O Si O O O Hf Hf O Hf Hf O Hf Hf O O O O O O Hf O O O O O O O O O Hf Hf O O O Hf Hf O O O Hf O O O O Hf O Hf O O Hf Hf O Hf Hf Hf Hf O O O O O Hf O Hf O O O O O Hf O O O Hf Po O O O Po O O Po Po O O O", "tags": "101011110001111000100001101100000001100111100011101010011100011000010001112212221112122122111221222121121112122221211122121121211122221121211122111111111111", "positions_angstrom": [[9.935, 4.964, 10.87], [3.743, 7.962, 6.174], [1.074, 5.594, 14.685], [6.683, 7.696, 8.068], [10.264, 5.884, 13.698], [1.335, 7.894, 9.49], [7.081, 10.095, 11.725], [2.71, 5.628, 9.213], [7.82, 4.75, 7.226], [2.595, 2.684, 7.503], [5.491, 1.182, 6.34], [3.588, 2.681, 12.684], [2.352, 7.117, 13.062], [0.257, 9.857, 12.65], [6.026, 10.038, 10.493], [7.615, 5.301, 8.745], [2.109, 6.927, 8.483], [10.08, 1.79, 8.339], [6.203, 6.754, 10.487], [6.416, 6.373, 8.953], [4.412, 10.348, 8.302], [3.906, 3.559, 7.822], [4.159, 0.345, 6.766], [7.387, 8.523, 12.092], [0.578, 9.533, 15.496], [9.396, 4.462, 7.063], [6.504, 0.299, 13.076], [4.305, 1.432, 10.544], [6.806, 7.455, 6.457], [1.114, 6.364, 7.351], [6.284, 1.548, 8.836], [2.072, 2.208, 8.939], [2.573, 7.153, 5.321], [4.028, 4.717, 8.943], [5.128, 5.672, 8.29], [0.152, 3.703, 10.116], [10.198, 7.821, 9.5], [6.64, 1.864, 7.271], [7.368, 5.939, 6.201], [0.239, 5.408, 12.202], [7.442, 0.634, 14.392], [5.707, 7.352, 16.924], [10.013, 10.364, 11.304], [9.496, 8.738, 6.529], [3.752, 9.564, 5.873], [1.523, 3.654, 6.83], [4.544, 2.817, 11.415], [0.554, 2.223, 9.553], [4.31, 4.069, 10.383], [0.493, 5.216, 5.134], [6.586, 6.119, 12.989], [6.892, 3.44, 6.994], [3.595, 4.96, 14.082], [9.544, 8.254, 8.09], [1.056, 6.641, 5.759], [9.818, 6.311, 9.949], [9.801, 9.0, 10.471], [0.414, 1.056, 10.669], [3.296, 7.754, 7.738], [2.926, 1.389, 6.612], [8.011, 1.134, 6.873], [8.996, 0.834, 13.941], [2.601, 6.19, 14.392], [10.473, 7.84, 5.576], [5.292, 7.533, 5.841], [9.605, 1.288, 6.845], [10.063, 10.273, 6.464], [5.219, 0.575, 9.538], [0.107, 3.94, 6.126], [7.954, 8.522, 5.986], [10.096, 2.412, 5.737], [6.251, 7.35, 11.986], [5.91, 0.408, 17.078], [5.725, 9.08, 18.907], [1.791, 3.952, 20.78], [8.511, 0.451, 22.162], [6.812, 2.33, 17.231], [4.51, 7.457, 20.587], [3.264, 0.454, 22.172], [5.925, 2.203, 21.062], [4.851, 8.044, 12.384], [4.201, 0.453, 18.307], [9.679, 9.326, 14.297], [9.762, 3.956, 20.576], [8.356, 2.031, 18.493], [9.761, 0.454, 20.58], [4.56, 2.207, 22.538], [2.898, 7.008, 15.757], [4.51, 0.457, 20.584], [0.678, 5.704, 21.062], [3.216, 8.885, 18.136], [8.501, 9.463, 18.231], [1.501, 2.53, 14.487], [9.759, 7.455, 20.577], [1.79, 7.456, 20.782], [8.469, 5.698, 18.771], [9.808, 2.206, 22.536], [7.368, 9.204, 22.586], [7.368, 5.699, 22.591], [2.316, 9.074, 16.289], [5.925, 9.204, 21.064], [3.092, 0.356, 16.627], [8.238, 7.356, 16.898], [2.118, 2.204, 22.597], [9.707, 7.583, 18.388], [9.875, 0.552, 18.496], [0.46, 5.592, 18.879], [2.119, 9.204, 22.596], [0.404, 9.297, 18.928], [3.263, 7.454, 22.174], [7.04, 0.453, 20.77], [4.51, 3.961, 20.586], [1.79, 0.454, 20.784], [0.354, 2.27, 19.004], [0.678, 2.203, 21.065], [5.735, 5.676, 18.945], [7.065, 5.69, 17.389], [3.159, 5.772, 18.449], [9.81, 9.2, 22.536], [8.514, 7.45, 22.163], [9.529, 3.861, 18.521], [7.367, 2.201, 22.585], [6.903, 9.048, 17.15], [4.447, 7.375, 18.532], [0.677, 9.203, 21.065], [1.586, 5.617, 17.175], [7.04, 3.954, 20.772], [8.129, 3.968, 16.888], [0.224, 4.057, 16.826], [6.109, 3.002, 11.826], [7.037, 7.452, 20.778], [3.263, 3.953, 22.173], [9.809, 5.701, 22.533], [8.513, 3.951, 22.161], [10.088, 1.186, 16.566], [6.972, 1.958, 15.152], [4.56, 5.704, 22.548], [7.663, 9.706, 15.23], [2.117, 5.704, 22.593], [4.17, 3.853, 18.427], [0.715, 7.434, 17.074], [5.662, 2.275, 18.904], [4.562, 9.206, 22.542], [5.923, 5.701, 21.069], [10.147, 2.723, 15.334], [9.775, 7.398, 13.797], [2.914, 4.087, 16.576], [3.308, 9.454, 14.438], [3.046, 8.929, 12.614], [8.438, 4.463, 11.317], [8.457, 0.362, 11.355], [7.331, 4.228, 12.976], [3.42, 3.027, 14.835], [3.225, 2.163, 18.554], [9.11, 4.843, 14.157], [5.595, 3.969, 16.928]]}, "run_times": ["melt and quench of 2 cells with the learned potential PET-MAD, 64 runs (156 atoms): 1,996 to 5,693 s each on 4 vCPUs (AMD EPYC, Intel Xeon).", "r²SCAN relaxation, 128 runs (156 atoms): 351 to 2,498 s each on 16 vCPUs (AMD EPYC, Intel Xeon).", "HSE06 single point, 4 runs (156 atoms): 860 to 1,402 s each on 16 vCPUs (AMD EPYC, Intel Xeon)."]}